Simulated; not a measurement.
{"step": "(Cp)* → cyclo[CCHCHCHCH]* + H*", "abbreviations": {"Cp": "cyclopentadienyl, C5H5"}, "face": "CsCl-type RuSi(110)", "about": "Part of a network of reactions for the thermal atomic layer deposition of RuSi on itself. The slab was cut from the crystal at rev-vdW-DF2's lattice (a = 2.931 Å), and is 6.3 Å thick, with its lowest 50% of atoms held and Ru and Si outermost. In rev-vdW-DF2 it had the lowest surface energy of 8 endings of 5 low-index faces that aren't polar, each in its smallest cell, at chemical potentials midway between those of the film's equilibria with its two neighbouring solids. In rev-vdW-DF2's tests of this slab with Cl, CO and an adatom, a finer k-mesh than the energies' moved an energy of adsorption by up to 0.03 eV (1.5%), a wider cell (where the site was the same) by 0.02 eV (1.1%), and more held layers by 0.04 eV (2.2%), where the percentages are of those energies' mean size. The film is taken to be this form of the crystal, though it may grow in another, or be amorphous.", "method": "Plane-wave PAW DFT in our DFT code. rev-vdW-DF2 made the structures and vibrations, from starts that learned potentials proposed, and r²SCAN+rVV10, optB88-vdW and RPBE are single points on those structures. optB88-vdW is close kin to rev-vdW-DF2, so their agreement shows little, and RPBE has no dispersion, so it binds large fragments too weakly. A star marks what is adsorbed. Each fragment is alone in its cell on a clean face, where a film that grows is crowded and rough. Energies are electronic, with no zero-point energy unless they say so. The slab is Ru32Si32, with its lowest 32 atoms held, in a cell of 0.97 nm² by 22.5 Å, with a dipole correction. Its k-mesh is 2×2 shifted for structures and 3×3 for energies, which are extrapolated from a Gaussian smearing of 0.2 eV. Each energy had a search for lower electronic states. rev-vdW-DF2's also tested for a magnet, and the other methods have spin only where it found one. Wavenumbers are with the slab held still, so by the reduced mass the stretch of a bond to one of its atoms is too low, by up to about half where that atom is much the lighter. Reactants and products are each at their lowest found, and apart, from runs that aren't among those timed here. Atoms count as bonded within 1.22 times the sum of their covalent radii plus 0.1 Å, and hollows of different stacking aren't told apart.", "search": "The learned potential PET-MAD began 18 scans and 40 guesses with the bonds half made, and refined the lowest, which it also tried at 24 other places. Another learned potential climbed from 32 copies of the lowest tops. DFT tried 1 of the lowest paths, and a lower one may exist. Moves between sites and conformers are taken to be faster than the step. One calculator jumped between all these structures, which is the likely cause of any warning on its trajectory's energy.", "known_errors": ["Against 15 barriers of small molecules on Ru, Rh, Ir and NiAl, derived from measurements (three are those of functionals that match molecular beams, one of them RPBE), the mean absolute error was 0.41 eV (46% of the mean size) in rev-vdW-DF2, 0.50 (55%) in r²SCAN+rVV10, 0.35 (39%) in optB88-vdW and 0.16 (18%) in RPBE. On average rev-vdW-DF2 put the 7 from the gas 0.56 eV (77%) too low, the 5 splittings on the surface 0.29 eV (31%) too low and the 3 recombinations 0.28 eV (22%) too high. In rev-vdW-DF2, 29 differences between them of over 0.2 eV (0.87 on average) were 58% off, and 86% had the right sign. So rev-vdW-DF2 missed our pass mark (0.2 eV and 25%, with differences under 50% off and 85% right in sign). RPBE met it. Trends between faces are barely tested. No measured case had a halogen, a precursor or a large ligand, or was on Mo or a silicide.", "A random 162 steps were searched again on PET-MAD alone, about three times as hard and from another seed. In rev-vdW-DF2 its top was over 0.1 eV lower (about 14% of a typical barrier) in 24, and that much higher in 11. Only 10 of the lower ones were converged saddles that lead to the products, and those were at most 0.5 eV lower.", "As a test of the program alone, VASP made r²SCAN+rVV10 single points on the same structures for 1099 steps of smaller fragments without spin. Its barriers differed from our DFT code's by a mean 0.004 eV (0.6% of their mean size), and by at most 0.03."], "outcome": "The top is a saddle that was converged on DFT's forces, with a negative curvature along its mode. DFT relaxations from its two sides gave the structures before and after it. Those could stop at 0.05 eV/Å, so either may be a shelf and no true minimum.", "top_above_the_reactants_eV": {"rev-vdW-DF2": 1.13, "r²SCAN+rVV10": 1.17, "optB88-vdW": 1.15, "RPBE": 1.02, "range": "0.15 eV, 13% of their mean size (0.04 eV without RPBE)"}, "reaction_energy_eV": {"rev-vdW-DF2": 0.36, "r²SCAN+rVV10": 0.33, "optB88-vdW": 0.3, "RPBE": 0.35, "range": "0.06 eV, 18% of their mean size (0.06 eV without RPBE)", "signs": "agree"}, "rates": {"about": "By transition-state theory, at kT/h over the highest in free energy of the top and the two sides, with no tunnelling, diffusion or count of equivalent paths. Where two fragments meet, a constant is per site, and is to be multiplied by both coverages. The adsorbate's atoms vibrate harmonically on a rigid slab, with imaginary modes and those under 50 cm⁻¹ raised to that, which understates the entropy of what is loosely bound.", "°C": [200, 300, 400], "forward": {"rev-vdW-DF2_zero_point_change_to_the_top_eV": -0.17, "rev-vdW-DF2_prefactor_over_the_top_at_300_°C_per_s": "3.8e+13", "log10_rate_constant_per_s": {"rev-vdW-DF2": [3.2, 5.1, 6.5], "r²SCAN+rVV10": [2.9, 4.9, 6.2], "optB88-vdW": [3.1, 5.0, 6.4], "RPBE": [4.4, 6.1, 7.3], "range": [1.5, 1.2, 1.1], "range_without_RPBE": [0.3, 0.2, 0.3]}}, "backward": {"rev-vdW-DF2_zero_point_change_to_the_top_eV": -0.02, "rev-vdW-DF2_prefactor_over_the_top_at_300_°C_per_s": "9.8e+12", "log10_rate_constant_per_s": {"rev-vdW-DF2": [5.0, 6.4, 7.4], "r²SCAN+rVV10": [4.3, 5.8, 6.9], "optB88-vdW": [4.2, 5.8, 6.9], "RPBE": [6.1, 7.3, 8.2], "range": [1.9, 1.5, 1.3], "range_without_RPBE": [0.8, 0.6, 0.5]}}}, "in_rev-vdW-DF2": {"apart": {"(Cp)*": "C to 1 Ru (×4); C to 1 Si", "cyclo[CCHCHCHCH]*": "C to 2 Ru and 1 Si; C to 1 Ru (×2)", "H*": "H to 1 Ru"}, "along_the_path": {"before": {"eV_against_the_top_on_the_structures_mesh": -1.06, "parting_C3–H4_Å": 1.09, "bonded": "C to 1 Ru (×3)"}, "top": {"eV_against_the_top_on_the_structures_mesh": 0.0, "parting_C3–H4_Å": 1.7, "bonded": "C to 1 Ru; C to 1 Ru and 1 Si; H to 1 Ru; C to 1 Si"}, "after": {"eV_against_the_top_on_the_structures_mesh": -0.11, "parting_C3–H4_Å": 2.32, "bonded": "C to 1 Ru; C to 1 Ru and 1 Si; H to 1 Ru; C to 1 Si"}}, "at_the_top": {"bonds_to_the_slab_Å": {"C1–Ru(s)": [2.28], "C3–Ru(s)": [2.14], "C3–Si(s)": [2.2], "H4–Ru(s)": [1.65], "C5–Si(s)": [2.35]}, "own_bonds_Å": {"C1–C3": 1.48, "C3–C5": 1.43, "C5–C7": 1.43, "C1–C9": 1.45, "C7–C9": 1.38}, "bader_charge_e": -0.6, "bader_charges_e": {"C1": -0.14, "C3": -0.39, "C5": -0.15, "C7": -0.04, "C9": -0.04}, "work_function_eV": {"clean": 5.14, "with_it": 4.69}, "d_band_centre_of_the_bonded_atoms_when_clean_eV": -1.33, "largest_move_of_a_slab_atom_Å": 0.23, "wavenumbers_cm-1": "691i 95 100 181 202 222 326 444 544 595 705 733 771 802 812 885 983 1017 1046 1089 1149 1251 1292 1357 1462 1863 3066 3090 3116 3134", "structure_Å": "C1 0.00 0.00 2.11; H2 -0.91 0.57 2.30; C3 1.25 0.67 1.70; H4 1.12 2.37 1.69; C5 2.31 -0.03 2.36; H6 3.35 0.27 2.35; C7 1.75 -1.09 3.14; H8 2.33 -1.79 3.74; C9 0.38 -1.08 3.00; H10 -0.33 -1.73 3.51; Ru(s) -0.38 -0.35 -0.11; Si(s) 2.18 -0.43 0.04; Ru(s) 1.20 2.06 0.07"}}, "run_times": ["a search for a fragment's poses with the learned potential PET-MAD (74 atoms): 479 s on 16 vCPUs (AMD EPYC).", "a search for a step's saddles with the learned potential PET-MAD (74 atoms): 851 s on 16 vCPUs (AMD EPYC).", "rev-vdW-DF2 search for a saddle and its ends in our DFT code, with the learned potential PET-MAD choosing the steps (74 atoms): 762 s on 16 vCPUs (Intel Xeon).", "rev-vdW-DF2 relaxation of a slab in our DFT code (64 atoms): 22 s on 16 vCPUs (AMD EPYC).", "rev-vdW-DF2 single point on a slab in our DFT code, with a search for lower electronic states, 3 runs (64 to 74 atoms): 13 to 539 s each on 16 vCPUs (AMD EPYC, Intel Xeon).", "r²SCAN+rVV10 single point on a slab in our DFT code, with a search for lower electronic states, 2 runs (64 to 74 atoms): 57 to 101 s each on 16 vCPUs (AMD EPYC).", "optB88-vdW single point on a slab in our DFT code, with a search for lower electronic states, 2 runs (64 to 74 atoms): 25 to 93 s each on 16 vCPUs (AMD EPYC, Intel Xeon).", "RPBE single point on a slab in our DFT code, with a search for lower electronic states, 2 runs (64 to 74 atoms): 15 to 32 s each on 16 vCPUs (AMD EPYC, Intel Xeon).", "searches for saddles and their ends with a learned potential, and not DFT (74 atoms): 16 s on one shared H100.", "rev-vdW-DF2 force constants of an adsorbate by finite differences in our DFT code, 2 runs (74 atoms): 281 to 296 s each on 16 vCPUs (AMD EPYC)."]}